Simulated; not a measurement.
{"material": "Os(0001) on B-ended W₂B(001) (CuAl₂ structure)", "family": "metal films on borides", "design": {"metal": "Os(0001)", "substrate": "W2B(001):B"}, "interface": "Os(0001) on B-ended W₂B(001) (CuAl₂ structure)", "metal_structure": "hcp", "model": "A clean film on a clean face, at 0 K. It is strained to a common cell with at least six of its atoms to a layer, and never to a smaller one or a multiple of that, even where the two lattices match, so it usually meets the face at many different sites. The work of adhesion is the work to part them, or twice the metal's surface energy if that is less. The contact angle follows from it by the Young–Dupré equation.", "method": "r²SCAN+rVV10 with PAW at 450 eV, in the DFT code. The learned potential PET-MAD searched for the face's reconstruction and the film's placing, and DFT relaxed the lowest that it found, with the ceramic's lower half held and the film's outer layers rigid. There is no dipole correction. Each material's crystal and surface energy, and an insulator's band edges, were calculated once beforehand, and aren't among this design's timed runs.", "check_against_measurements": {"summary": "The work of adhesion was compared with published wetting, mostly read at second hand (Samsonov 1973, Passerone 2006 and 2007, and others). Nearly all is of liquid drops, whose works were divided by 0.78, the median ratio of the liquids' measured tensions to the calculated surface energies. On 18 pairs, changes were 1.21 J/m² off, against 1.36 for predicting none. All 18 were calculated to wet fully, though 13 were measured at over 90°, perhaps on oxidised faces. Each value is then twice the metal's surface energy, whatever the substrate. With one disputed pair, Cu on TiB₂, the method is no better than predicting no change. The height is unchecked. Those pairs are all on TiB₂, ZrB₂ and HfB₂, so the other borides are unchecked, as are films of Sb, Bi and compounds.", "properties": {"work of adhesion": {"bar": "missed, with an error in a change of 1.21 J/m² where at most 0.45 was allowed, and 55% of signs right where 80% were needed", "least_change_taken_as_resolved": "1.3 J/m²"}}}, "warnings": ["This face's ending names its highest atoms, or an ionic crystal's highest cation, which needn't make up its whole outer plane."], "work_of_adhesion_J_per_m2": 4.92, "work_to_part_J_per_m2": 4.92, "work_to_part_before_sides_relax_J_per_m2": 5.8, "work_to_part_by_PET_MAD_J_per_m2": 4.11, "given_back_as_sides_relax_J_per_m2": {"film": 0.22, "ceramic": 0.67}, "contact_angle_degrees": 69, "metal_surface_energy_J_per_m2": 3.64, "ceramic_surface_energy_mean_of_both_faces_J_per_m2": 3.58, "first_layer_above_highest_ceramic_atom_angstrom": 1.6, "first_layer_to_nearest_ceramic_atom": {"Os–W": {"least_angstrom": 2.72, "mean_angstrom": 2.81, "film_atoms": 15, "film_atoms_near_the_least": 15, "near_means_within_angstrom": 0.35}, "Os–B": {"least_angstrom": 2.03, "mean_angstrom": 2.35, "film_atoms": 15, "film_atoms_near_the_least": 8, "near_means_within_angstrom": 0.35}}, "in_the_top_angstrom_of_a_cell_of_the_bare_face": "2 B and 4 W", "area_angstrom2": 92.4, "film_principal_strains": [-0.004, -0.0416], "angle_as_laid_between_film_shortest_in_plane_bond_and_face_shortest_repeat_degrees": 15.9, "k_mesh": [4, 2, 1], "crystals": ["W₂B is indexed in I4/mcm, with a = 5.551 Å, c = 4.748 Å, as DFT relaxed it. It started from the Crystallography Open Database's entry 1511333, which PET-MAD relaxed first."], "structure_relaxed_by_PET_MAD": {"cell_angstrom": [[5.551, 5.551, 0.0], [-5.551, 11.102, 0.0], [0.0, 0.0, 27.156]], "elements": ["W", "W", "W", "W", "W", "W", "W", "W", "W", "W", "W", "W", "B", "B", "B", "B", "B", "B", "W", "W", "W", "W", "W", "W", "W", "W", "W", "W", "W", "W", "B", "B", "B", "B", "B", "B", "W", "W", "W", "W", "W", "W", "W", "W", "W", "W", "W", "W", "B", "B", "B", "B", "B", "B", "W", "W", "W", "W", "W", "W", "W", "W", "W", "W", "W", "W", "B", "B", "B", "B", "B", "B", "Os", "Os", "Os", "Os", "Os", "Os", "Os", "Os", "Os", "Os", "Os", "Os", "Os", "Os", "Os", "Os", "Os", "Os", "Os", "Os", "Os", "Os", "Os", "Os", "Os", "Os", "Os", "Os", "Os", "Os", "Os", "Os", "Os", "Os", "Os", "Os", "Os", "Os", "Os", "Os", "Os", "Os", "Os", "Os", "Os", "Os", "Os", "Os", "Os", "Os", "Os", "Os", "Os", "Os", "Os", "Os", "Os", "Os", "Os", "Os"], "positions_angstrom": [[-1.029, 13.006, 5.502], [4.522, 7.456, 5.502], [-1.029, 7.456, 5.502], [1.036, 3.651, 5.5], [1.036, 9.202, 5.5], [-4.515, 9.202, 5.5], [-3.649, 12.139, 5.5], [1.902, 6.588, 5.5], [1.902, 12.139, 5.5], [3.643, 4.522, 5.502], [-1.908, 4.522, 5.502], [-1.908, 10.073, 5.502], [2.777, 2.777, 6.728], [2.777, 8.328, 6.728], [-2.774, 8.328, 6.728], [0.0, 0.002, 6.361], [0.0, 5.552, 6.361], [0.0, 11.103, 6.361], [1.798, 4.615, 7.799], [1.798, 10.165, 7.799], [-3.752, 10.165, 7.799], [-1.795, 12.039, 7.797], [3.756, 6.488, 7.797], [-1.795, 6.488, 7.797], [-0.937, 14.855, 7.798], [-0.937, 3.754, 7.798], [-0.937, 9.304, 7.798], [0.937, 1.797, 7.798], [0.937, 7.348, 7.798], [0.937, 12.899, 7.798], [0.0, 0.0, 9.002], [-0.0, 5.551, 9.002], [-0.0, 11.102, 9.002], [2.775, 2.775, 9.002], [2.775, 8.326, 9.002], [-2.775, 8.326, 9.002], [-0.937, 12.925, 10.205], [4.618, 7.407, 10.178], [-0.964, 7.397, 10.209], [0.927, 3.698, 10.174], [0.938, 9.281, 10.208], [-4.59, 9.254, 10.206], [-3.711, 12.048, 10.211], [1.835, 6.502, 10.145], [1.851, 12.037, 10.242], [3.717, 4.606, 10.143], [-1.84, 4.61, 10.225], [-1.848, 10.17, 10.237], [2.759, 2.746, 11.405], [2.794, 8.366, 11.421], [-2.776, 8.323, 11.511], [-5.519, 11.118, 11.391], [-0.036, 5.535, 11.394], [0.006, 11.104, 11.494], [1.86, 4.637, 12.393], [1.864, 10.13, 12.698], [-3.752, 10.199, 12.652], [-1.869, 12.079, 12.649], [3.692, 6.464, 12.394], [-1.798, 6.46, 12.697], [-0.893, 14.774, 12.433], [-0.951, 3.732, 12.726], [-0.964, 9.295, 12.611], [0.949, 1.826, 12.697], [0.901, 7.426, 12.435], [0.975, 12.903, 12.649], [-0.225, -0.06, 13.392], [0.263, 5.617, 13.439], [-0.02, 11.098, 13.416], [-2.717, 14.102, 13.384], [2.711, 8.072, 13.433], [-2.77, 8.344, 13.413], [5.16, 17.98, 15.079], [1.458, 14.276, 15.079], [-1.127, 15.014, 15.139], [3.365, 16.072, 14.946], [0.795, 16.846, 15.174], [-1.819, 17.601, 15.12], [2.591, 18.642, 15.171], [0.022, 19.417, 15.158], [-2.567, 20.218, 15.176], [1.837, 21.258, 15.12], [-0.783, 22.004, 15.178], [-3.337, 22.773, 15.03], [1.135, 23.854, 15.143], [-1.445, 24.598, 15.083], [0.39, 26.433, 15.086], [1.124, 12.762, 17.3], [2.979, 14.606, 17.256], [0.384, 15.347, 17.301], [4.831, 16.458, 17.256], [2.26, 17.176, 17.357], [-0.353, 17.942, 17.306], [4.089, 19.052, 17.301], [1.496, 19.79, 17.306], [-1.089, 20.526, 17.343], [3.337, 21.652, 17.282], [0.755, 22.376, 17.291], [-1.855, 23.131, 17.306], [-2.938, 18.683, 17.291], [0.021, 24.967, 17.292], [-3.693, 21.291, 17.306], [5.191, 17.946, 19.5], [1.49, 14.246, 19.5], [-1.1, 14.986, 19.5], [3.341, 16.096, 19.5], [0.75, 16.836, 19.5], [-1.84, 17.576, 19.5], [2.601, 18.687, 19.5], [0.01, 19.427, 19.5], [-2.58, 20.167, 19.5], [1.86, 21.277, 19.5], [-0.73, 22.017, 19.5], [-3.32, 22.757, 19.5], [1.12, 23.867, 19.5], [-1.47, 24.608, 19.5], [0.38, 26.458, 19.5], [1.12, 12.766, 21.656], [2.971, 14.616, 21.656], [0.38, 15.356, 21.656], [4.821, 16.466, 21.656], [2.231, 17.206, 21.656], [-0.36, 17.946, 21.656], [4.081, 19.057, 21.656], [1.49, 19.797, 21.656], [-1.1, 20.537, 21.656], [3.341, 21.647, 21.656], [0.75, 22.387, 21.656], [-1.84, 23.127, 21.656], [-2.95, 18.687, 21.656], [0.01, 24.978, 21.656], [-3.69, 21.277, 21.656]]}, "structure_relaxed_by_DFT": {"cell_angstrom": [[5.551, 5.551, 0.0], [-5.551, 11.102, 0.0], [0.0, 0.0, 27.156]], "elements": ["W", "W", "W", "W", "W", "W", "W", "W", "W", "W", "W", "W", "B", "B", "B", "B", "B", "B", "W", "W", "W", "W", "W", "W", "W", "W", "W", "W", "W", "W", "B", "B", "B", "B", "B", "B", "W", "W", "W", "W", "W", "W", "W", "W", "W", "W", "W", "W", "B", "B", "B", "B", "B", "B", "W", "W", "W", "W", "W", "W", "W", "W", "W", "W", "W", "W", "B", "B", "B", "B", "B", "B", "Os", "Os", "Os", "Os", "Os", "Os", "Os", "Os", "Os", "Os", "Os", "Os", "Os", "Os", "Os", "Os", "Os", "Os", "Os", "Os", "Os", "Os", "Os", "Os", "Os", "Os", "Os", "Os", "Os", "Os", "Os", "Os", "Os", "Os", "Os", "Os", "Os", "Os", "Os", "Os", "Os", "Os", "Os", "Os", "Os", "Os", "Os", "Os", "Os", "Os", "Os", "Os", "Os", "Os", "Os", "Os", "Os", "Os", "Os", "Os"], "positions_angstrom": [[-1.029, 13.006, 5.502], [4.522, 7.456, 5.502], [-1.029, 7.456, 5.502], [1.036, 3.651, 5.5], [1.036, 9.202, 5.5], [-4.515, 9.202, 5.5], [-3.649, 12.139, 5.5], [1.902, 6.588, 5.5], [1.902, 12.139, 5.5], [3.643, 4.522, 5.502], [-1.908, 4.522, 5.502], [-1.908, 10.073, 5.502], [2.777, 2.777, 6.728], [2.777, 8.328, 6.728], [-2.774, 8.328, 6.728], [0.0, 0.002, 6.361], [0.0, 5.552, 6.361], [0.0, 11.103, 6.361], [1.798, 4.615, 7.799], [1.798, 10.165, 7.799], [-3.752, 10.165, 7.799], [-1.795, 12.039, 7.797], [3.756, 6.488, 7.797], [-1.795, 6.488, 7.797], [-0.937, 14.855, 7.798], [-0.937, 3.754, 7.798], [-0.937, 9.304, 7.798], [0.937, 1.797, 7.798], [0.937, 7.348, 7.798], [0.937, 12.899, 7.798], [0.0, 0.0, 9.002], [0.0, 5.551, 9.002], [0.0, 11.102, 9.002], [2.775, 2.775, 9.002], [2.775, 8.326, 9.002], [-2.775, 8.326, 9.002], [-0.94, 12.913, 10.204], [4.619, 7.404, 10.164], [-0.975, 7.393, 10.206], [0.929, 3.699, 10.163], [0.942, 9.293, 10.207], [-4.578, 9.26, 10.204], [-3.715, 12.05, 10.214], [1.83, 6.506, 10.131], [1.834, 12.053, 10.244], [3.718, 4.6, 10.123], [-1.839, 4.604, 10.222], [-1.834, 10.153, 10.241], [2.739, 2.737, 11.388], [2.804, 8.371, 11.397], [-2.778, 8.318, 11.521], [-5.511, 11.136, 11.365], [-0.044, 5.524, 11.361], [0.008, 11.105, 11.502], [1.865, 4.64, 12.379], [1.871, 10.092, 12.698], [-3.79, 10.191, 12.67], [-1.867, 12.118, 12.669], [3.69, 6.458, 12.38], [-1.761, 6.456, 12.696], [-0.901, 14.778, 12.383], [-0.964, 3.741, 12.728], [-0.966, 9.294, 12.627], [0.964, 1.814, 12.722], [0.906, 7.421, 12.399], [0.984, 12.893, 12.669], [-0.291, -0.09, 13.454], [0.333, 5.64, 13.506], [-0.02, 11.092, 13.461], [-2.685, 14.17, 13.45], [2.691, 8.002, 13.493], [-2.764, 8.344, 13.462], [5.175, 17.98, 15.112], [1.452, 14.256, 15.114], [-1.106, 14.989, 15.155], [3.36, 16.07, 14.864], [0.815, 16.823, 15.169], [-1.814, 17.581, 15.105], [2.607, 18.619, 15.168], [0.02, 19.412, 15.147], [-2.572, 20.219, 15.173], [1.85, 21.248, 15.101], [-0.79, 22.005, 15.177], [-3.326, 22.757, 14.969], [1.136, 23.848, 15.145], [-1.43, 24.592, 15.113], [0.39, 26.413, 15.116], [1.131, 12.75, 17.296], [2.988, 14.604, 17.275], [0.394, 15.341, 17.309], [4.829, 16.445, 17.274], [2.263, 17.171, 17.347], [-0.348, 17.935, 17.307], [4.092, 19.04, 17.31], [1.499, 19.781, 17.306], [-1.085, 20.518, 17.33], [3.344, 21.64, 17.292], [0.765, 22.368, 17.294], [-1.854, 23.119, 17.302], [-2.934, 18.67, 17.295], [0.029, 24.956, 17.292], [-3.686, 21.287, 17.302], [5.193, 17.939, 19.462], [1.492, 14.238, 19.462], [-1.098, 14.978, 19.462], [3.343, 16.089, 19.462], [0.752, 16.829, 19.462], [-1.838, 17.569, 19.462], [2.602, 18.679, 19.462], [0.012, 19.419, 19.462], [-2.578, 20.159, 19.462], [1.862, 21.269, 19.462], [-0.728, 22.009, 19.462], [-3.318, 22.75, 19.462], [1.122, 23.86, 19.462], [-1.468, 24.6, 19.462], [0.382, 26.45, 19.462], [1.122, 12.758, 21.618], [2.973, 14.608, 21.618], [0.382, 15.348, 21.618], [4.823, 16.459, 21.618], [2.232, 17.199, 21.618], [-0.358, 17.939, 21.618], [4.083, 19.049, 21.618], [1.492, 19.789, 21.618], [-1.098, 20.529, 21.618], [3.343, 21.639, 21.618], [0.752, 22.38, 21.618], [-1.838, 23.12, 21.618], [-2.948, 18.679, 21.618], [0.012, 24.97, 21.618], [-3.688, 21.269, 21.618]]}, "notes_on_the_results": {"warnings": ["The ceramic's top, from which the height is taken, is at its highest B, and 0.22 Å above the bare face's. Of the atoms in its outer 1 Å, 6 of 6 B have risen by 0.17 to 0.22 Å, 7 of 12 W have risen by 0.12 to 0.18 Å and 4 of 12 W have sunk by 0.15 to 0.16 Å. The rest have kept their heights within 0.1 Å."]}, "run_times": ["search of a film's placings with PET-MAD (132 atoms): 126 s on 16 vCPUs (AMD EPYC).", "r²SCAN+rVV10 relaxation of a slab, 5 runs (60 to 132 atoms): 40 to 503 s each on 16 vCPUs (AMD EPYC, Intel Xeon)."]}